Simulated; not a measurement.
{"formula": "K5CmMo4O16", "space_group": "P2/m", "property": "relaxed structure and formation energy", "method": {"name": "r²SCAN", "program": "dft", "known_error": "On compounds of Pa to Cm in our tests, with or without rVV10, it missed over 50 measured formation enthalpies by 0.07 to 0.08 eV per atom and 147 volumes by 2.2% on average."}, "notes": ["DFT took every step of the relaxation. No distortion of lower symmetry was looked for, except any that an order of spins or orbitals brings, so the crystal may be unstable against one.", "The values with spin–orbit coupling rest on a further run, with no atom moved and the spins started along c. All the others leave it out. With Pa to Cm we haven't tested the coupling's effect on the formation energy against measurement, and it can differ much between functionals and between programs.", "The hull is built from a list of measured and predicted phases of these elements, in the same method. Most of those were relaxed by a learned potential and then loosely by DFT, which in a few left the potential's cell as it was.", "In our tests the cohesive energies of 22 transition metals missed by 0.4 eV per atom on average, and a compound carries its elements' errors in proportion.", "In our tests the cohesive energies of Th to Cm missed by up to 1 eV per atom.", "The density takes Cm's mass number as 247.", "A label such as K1 counts that element's sites, in the structure's order.", "The formation energy is relative to bcc K, antiferromagnetic distorted double hcp Cm, bcc Mo and O₂ molecules.", "Our list of phases has no other structure of this formula, so none was compared.", "Nearly all the compounds of Cm from which the hull is built are copies of like elements' compounds, so a missing competing phase is likelier than usual.", "Curium has no stable isotope, so this crystal is radioactive.", "In a wide-gap oxide of Ti, V, Nb, Ta, Mo or W, the gap in r²SCAN is typically 0 to 15% below the measured edge of absorption, by our tests.", "With spin–orbit coupling a gap in r²SCAN is usually too narrow, so it needn't be nearer the real one than the gap without.", "r²SCAN can choose the wrong magnetic order, or give one to a crystal that really has none."], "caution": "Some of these results are doubtful; see the notes after them.", "structure": {"cell": {"a": 7.794, "b": 6.08, "c": 9.595, "beta": 106.03}, "sites": [["K", "1a", 0, 0, 0], ["K", "2m", 0.4197, 0, 0.8134], ["K", "2n", 0.1525, 0.5, 0.7107], ["Cm", "1h", 0.5, 0.5, 0.5], ["Mo", "2m", 0.1886, 0, 0.4073], ["Mo", "2n", 0.2844, 0.5, 0.0937], ["O", "2m", 0.0451, 0, 0.6592], ["O", "2m", 0.2748, 0, 0.2594], ["O", "2n", 0.0961, 0.5, 0.159], ["O", "2n", 0.4792, 0.5, 0.251], ["O", "4o", 0.2758, 0.2444, 0.5086], ["O", "4o", 0.2868, 0.2674, 0.9854]], "relaxed_in": "r²SCAN", "before_relaxation": {"source": "a guess, made by putting other elements into another crystal's structure, with its cell estimated from like compounds, by learned potentials and a fit to DFT's volumes", "space_group": "P2/m", "cell": {"a": 7.807, "b": 6.151, "c": 9.69, "beta": 106.46}, "sites": [["K", "1a", 0, 0, 0], ["K", "2m", 0.4141, 0, 0.815], ["K", "2n", 0.15, 0.5, 0.7139], ["Cm", "1h", 0.5, 0.5, 0.5], ["Mo", "2m", 0.199, 0, 0.4045], ["Mo", "2n", 0.2886, 0.5, 0.0985], ["O", "2m", 0.0323, 0, 0.6633], ["O", "2m", 0.2853, 0, 0.2609], ["O", "2n", 0.0999, 0.5, 0.1589], ["O", "2n", 0.4801, 0.5, 0.2565], ["O", "4o", 0.2821, 0.2413, 0.5046], ["O", "4o", 0.2905, 0.2722, 0.9922]]}}, "values": {"formation_energy_eV_per_atom": -2.415, "energy_above_hull_meV_per_atom": 4, "cohesive_energy_eV_per_atom": 5.34, "band_gap_eV": 3.6, "gap_is_direct": false, "least_direct_gap_eV": 3.64, "density_g_per_cm3": 4.11, "volume_Å3_per_atom": 16.81, "magnetic_order": "ferromagnetic", "kind_of_order_is_decided_in_this_method": false, "net_moment_μB_per_formula_unit": 7.0, "formation_energy_with_spin_orbit_eV_per_atom": -2.411, "band_gap_with_spin_orbit_eV": 3.07, "dimensions_of_bonding": 3, "is_polar": false, "nearest_neighbours_Å": {"Mo–O": 1.73, "Cm–O": 2.35, "K–O": 2.58}, "neighbours": {"K1": "12 O (6 at 2.80, 2 at 3.38 and 4 at 3.39 Å) [distorted KO₁₂ icosahedron]", "K2": "10 O at 2.66 to 3.24 Å", "K3": "8 O at 2.58 to 3.16 Å [2 more O at 3.76 Å]", "Cm": "6 O (2 at 2.35 and 4 at 2.36 Å) [CmO₆ octahedron, angles 79 to 101°]", "Mo1 and Mo2": "4 O at 1.73 to 1.82 Å [MoO₄ tetrahedron, angles 106 to 113°]", "O1": "1 Mo at 1.76 Å and 4 K (1 at 2.89, 2 at 3.16 and 1 at 3.38 Å)", "O2": "1 Mo at 1.73 Å and 2 K at 2.66 and 2.80 Å", "O3": "1 Mo at 1.75 Å and 3 K (1 at 2.58 and 2 at 3.39 Å)", "O4": "1 Mo at 1.82 Å, 1 Cm at 2.35 Å and 3 K (1 at 2.79 and 2 at 3.24 Å)", "O5": "1 Mo at 1.80 Å, 1 Cm at 2.36 Å and 2 K at 2.85 and 3.19 Å", "O6": "1 Mo at 1.76 Å and 4 K at 2.72 to 3.03 Å"}, "shortest_distances_of_other_pairs_Å": {"K–K": 3.45, "K–Mo": 3.53, "Cm–Mo": 3.8, "K–Cm": 3.8, "Mo–Mo": 3.83}, "lowest_mixture_of_other_formulas": [{"formula": "K2MoO4", "space_group": "C2/m", "share_of_atoms": 0.538, "formation_energy_eV_per_atom": -2.282, "structure_is_from": "the Materials Project"}, {"formula": "KCmMo2O8", "space_group": "Pbcn", "share_of_atoms": 0.462, "formation_energy_eV_per_atom": -2.577, "structure_is_by_analogy": true}], "energy_above_that_mixture_meV_per_atom": 4}, "notes_on_the_results": {"notes": ["Another state ties with parallel spins, which are shown by convention.", "The lowest orders that were compared lie within 1 meV per magnetic atom of each other, so in this method the crystal would order only below about 10 K, if at all, unless other pairs of spins couple more strongly.", "Through its 6 O, Cm shares corners with 6 Mo. Through its 4 O, Mo1 shares corners with 2 Cm. Through its 4 O, Mo2 shares a corner with 1 Cm. That count leaves out K.", "The relaxed crystal is itself among the listed phases, one built by analogy with a form of K₅SmMo₄O₁₆.", "The magnetic order is undecided, since the lowest states are too close to rank with confidence.", "The gap depends on the order: in r²SCAN and on the same k-points, another state, with opposed spins and no net moment, has a gap that is 0.07 eV wider.", "The band gap is indirect, from the zone-boundary point k = (0, 0.5, 0) to Γ. Both edges of the gap belong to the majority spin. The least direct gap within one spin lies at the zone-boundary point k = (0, 0.5, 0). Here k is in the reciprocal axes of the conventional cell."]}, "run_times": {"relaxation_and_ground_state": ["r²SCAN single point, 14 runs (spin-polarised): from 10 s (26 atoms, 24 k-points, light settings) to 59 s (26 atoms, 90 k-points) on 16 vCPUs, summing to 7.1 min.", "r²SCAN relaxation (26 atoms, 24 k-points, spin-polarised, 8 steps): 2.8 min on 16 vCPUs (Intel Xeon).", "r²SCAN single point with band energies, 3 runs (26 atoms, spin-polarised): from 33 s (18 k-points, bands at 17 k-points) to 2.1 min (90 k-points, bands at 78 k-points) on 16 vCPUs, summing to 3.4 min.", "r²SCAN+SOC single point with band energies, 2 runs (26 atoms, 18 k-points): 5.7 min (bands at 17 k-points) and 46 min (with a search for the band edges over many further k-points) on 16 vCPUs (Intel Xeon).", "Together these used 17 vCPU-hours."]}}